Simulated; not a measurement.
{"formula": "LiAlP2S6", "space_group": "C2/c", "property": "spin–orbit splittings at the band edges", "method": {"name": "r²SCAN with spin–orbit coupling", "program": "dft", "known_error": "In our tests on 11 semiconductors with no atom heavier than tellurium, r²SCAN's split-off energies were typically 5% under the measured ones (in Carrier and Wei, arXiv:cond-mat/0403409), while its gaps are usually too narrow, and its spin splittings have had only one test against measurement (Sakano et al., arXiv:1205.3005)."}, "notes": ["The bands, and so the gap, were made self-consistent with spin–orbit coupling, with no atom moved.", "The crystal has an inversion, which with time reversal keeps every level twofold, so no band's spins are split.", "Coordinates of k are in the reciprocal axes of the conventional cell.", "The remaining notes are on the crystal's structure and ground state.", "A real form can lie above another if it is made at high pressure or temperature. DFT can also misrank two forms, as r²SCAN puts rutile above anatase, and hcp Co above bcc.", "The gap in r²SCAN+rVV10 is typically 20 to 30% too narrow, by our tests."], "caution": "The crystal's structure or ground state is in some doubt; see the notes after the results.", "structure": {"cell": {"a": 6.762, "b": 10.319, "c": 11.771, "beta": 94.5}, "sites": [["Li", "4e", 0, 0.1514, 0.25], ["Al", "4e", 0, 0.5162, 0.25], ["P", "8f", 0.1501, 0.1625, 0.7194], ["S", "8f", 0.1509, 0.3304, 0.6283], ["S", "8f", 0.1562, 0.3456, 0.14], ["S", "8f", 0.1946, 0.0036, 0.624]], "relaxed_in": "r²SCAN+rVV10", "starting_structure": "a calculated one from the Materials Project"}, "values": {"r²SCAN_gap_without_the_coupling_eV": 3.06, "r²SCAN_gap_with_the_coupling_eV": 3.06, "valence_top_at": "zone-boundary point k = (0.5, 0.5, 0)", "conduction_bottom_at": "near k = (0.22, 1, 0.33)", "valence_spin_splitting_meV": 0, "valence_spin_splitting_coefficient_α_eV_Å": 0, "conduction_spin_splitting_meV": 0, "conduction_spin_splitting_coefficient_α_eV_Å": 0}, "ground_state": {"method": "r²SCAN+rVV10", "program": "dft", "energy_above_hull_meV_per_atom": 7, "magnetic_order": "none"}, "notes_on_the_results": {"notes": ["Without the coupling, neither edge is a threefold level that lies clear of the other bands, so no split-off energy is given.", "The remaining notes are on the crystal's structure and ground state.", "The crystal lies 7 meV per atom above another structure of this formula, one from our own calculations in space group C2."]}, "run_times": {"this_property": ["r²SCAN single point (20 atoms, 24 k-points): 6 s on 4 vCPUs (AMD EPYC).", "r²SCAN single point (20 atoms, 108 k-points): 8 s on 16 vCPUs (AMD EPYC).", "r²SCAN single point with band energies, 3 runs (20 atoms, 24 k-points): from 7 s (bands at 51 k-points) to 13 s (bands at 82 k-points) on 16 vCPUs (AMD EPYC), summing to 27 s.", "r²SCAN+SOC single point with band energies (20 atoms, 24 k-points, with a search for the band edges over many further k-points): 14 s on 16 vCPUs (AMD EPYC).", "Together these used 13 vCPU-minutes."]}}